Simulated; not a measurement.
{"formula": "SrSi7N10", "space_group": "Pc", "property": "point defect", "of": {"defect": "interstitial H"}, "method": {"name": "r²SCAN supercell at one k-point, searched from several starting structures in PBEsol, corrected for its size, and set against HSE06's band edges", "program": "VASP 6.6.1, with our DFT code for the band edges and the permittivity, and pydefect 0.10.1 for the correction", "known_error": "Hydrogen's levels were 0.07 eV from measured ones on average in eight semiconductors, though in wide gaps it came out deep where a shallow state is also seen; formation energies were 0.5 eV off for Schottky and Frenkel pairs, nearly all in halides, and a like calculation of neutral oxygen vacancies was 0.8 eV off."}, "notes": ["Charges from +1 to −1 were calculated, in a supercell of 72 atoms whose images lie 9.6 Å apart. There, at one mean-value k-point, away from Γ, VASP relaxed eleven defect structures with PBEsol, and then, with r²SCAN, the best at each charge that the defect held. A relaxation stops, often at its first step in the second functional, once it is predicted to gain under 4 meV more in the first or 8 meV in the second, and that gain is counted. One that runs out of steps may have up to 50 meV left. The size correction (after Kumagai and Oba) uses a static permittivity of 9 to 25 by axis.", "Only its likeliest places were calculated, so a lower one may have been missed. Only the nearest neighbours are listed, so longer bonds may be left out. HSE06 often makes so wide a gap too narrow, by a few tenths of an eV or, in the widest, by over 2 eV, so levels may lie further from one edge or both than is given, and one just inside the true gap may be missed. The edges' error also passes into the formation energies of charged states, and of those with a shallow or localised carrier.", "The remaining notes are on the crystal's structure and ground state.", "The gap in r²SCAN is typically 20 to 30% too narrow, by our tests."], "values": {"host_band_gap_eV": 5.32, "stable_charges": [1, -1], "transition_levels": [{"charges": "+1/-1", "above_valence_band_eV": 3.1, "below_conduction_band_eV": 2.22}], "formation_energy_with_fermi_level_at_valence_band_top_eV": {"+1": -1.65, "-1": 4.55}, "formation_energy_with_fermi_level_in_mid_gap_eV": 1.01, "growth_for_these_energies": {"favours_the_defect": "most", "chemical_potentials_from_elements_at_0_K_eV": {"H": -0.71}, "in_equilibrium_with": ["H₂ gas at 1000 K and 1 bar"]}}, "structure": {"cell": {"a": 6.835, "b": 6.729, "c": 9.61, "beta": 106.11}, "sites": [["Sr", "2a", 0.005, 0.0507, 0.0054], ["Si", "2a", 0.1015, 0.3761, 0.3556], ["Si", "2a", 0.2852, 0.3654, 0.6721], ["Si", "2a", 0.4121, 0.0258, 0.3372], ["Si", "2a", 0.467, 0.3708, 0.9773], ["Si", "2a", 0.5972, 0.0267, 0.649], ["Si", "2a", 0.6548, 0.3805, 0.2811], ["Si", "2a", 0.8419, 0.395, 0.5913], ["N", "2a", 0.0635, 0.3821, 0.532], ["N", "2a", 0.2037, 0.156, 0.3335], ["N", "2a", 0.2471, 0.416, 0.8405], ["N", "2a", 0.3827, 0.1317, 0.6879], ["N", "2a", 0.4524, 0.4619, 0.1411], ["N", "2a", 0.5043, 0.1175, 0.9931], ["N", "2a", 0.6319, 0.1298, 0.3006], ["N", "2a", 0.6644, 0.4986, 0.4406], ["N", "2a", 0.7952, 0.1659, 0.6437], ["N", "2a", 0.872, 0.422, 0.2263]], "relaxed_in": "r²SCAN", "starting_structure": "a calculated one from the Materials Project"}, "ground_state": {"method": "r²SCAN", "program": "our DFT code", "energy_above_hull_meV_per_atom": 16, "magnetic_order": "none"}, "notes_on_the_results": {"notes": ["Aligned by the mean electrostatic potential, HSE06's valence-band top lies 0.64 eV below r²SCAN's, and its conduction-band bottom 0.11 eV above r²SCAN's, whose gap is 4.57 eV with the supercell's settings. Unless it is said below, a deep level stays put while those edges move, so its depth changes by that edge's shift.", "The level (+1/−1) takes more than one electron at once (negative U), and there the charge 0 lies 1.16 eV higher.", "At a charge of +1, it has 1 N at 1.05 Å. At a charge of −1, it has 2 Si at 1.64 to 1.73 Å.", "With the Fermi level at the valence-band top, the formation energy is 2.61 eV at a charge of 0. By these runs that charge is never stable.", "H₂ is taken as no richer than at 1000 K and 1 bar, and all else is at 0 K. With the Fermi level less than 1.65 eV above the valence-band top, or less than 0.77 eV below the conduction-band bottom, its energy is below zero, so it would form until it had pushed the Fermi level back."]}, "run_times": {"this_property": ["Our DFT code, r²SCAN single point (36 atoms, 24 k-points): 22 s on 4 vCPUs (AMD EPYC).", "Our DFT code, HSE06 single point with band energies (36 atoms, 12 k-points, bands at 1 k-point): 1.8 min on 16 vCPUs (AMD EPYC).", "Our DFT code, r²SCAN single point with band energies (36 atoms, 48 k-points, bands at 4 k-points): 13 s on 16 vCPUs (AMD EPYC).", "Our DFT code, r²SCAN DFPT Γ-point phonons, permittivity and Born charges with their ground state (36 atoms, 24 k-points, further k-points of its own for the field's response): 1.7 min on 16 vCPUs (AMD EPYC).", "pydefect, finite-size charge corrections, 11 runs: 2 to 4 s each on 4 vCPUs (AMD EPYC), summing to 28 s.", "Its runs, timed or not, include those on the perfect crystal, and any on an element, but not those behind its hull of competing phases."]}}